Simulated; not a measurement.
{"material": "P-6m2 WN(10-10) on Pm-3m ThTe(110)", "family": "joints between two conductors", "design": {"substrate": "ThTe", "film": "WN", "fit": 1}, "method": "One abrupt interface between two stoichiometric slabs in vacuum, at 0 K, with the film strained to the substrate. Indices are on the axes of each space group's standard setting. Each crystal was relaxed beforehand in r²SCAN+rVV10 in VASP. The learned potential PET-MAD ranked its faces and endings, and with D3 chose the arrangement, and but for magnetic metals and some other magnets set the film's thinning and inner displacements and each slab's far face, which DFT holds as they are. r²SCAN+rVV10 in our DFT code (PAW, 480 eV, dipole correction) relaxed up to 6 Å on each side of the interface, and the same atoms of each slab alone, for up to three pairs of endings. The values are those of the pair with the highest work of separation less the cost of its two cuts, which is the potential's less what the bare slabs gain in DFT.", "check_against_measurements": {"summary": "The works were compared with published values for 30 pairs. The 6 pairs of solid elements, whose values rest on estimated surface energies, were 0.27 J/m² off (root mean square), but the 24 of a metal on a carbide, nitride or boride, mostly measured as liquid drops and then raised by 28% (the median by which the solid metals' calculated surface energies exceed their liquids' measured surface tensions), were 1.3 J/m² too high on average, and their differences hardly beat predicting none (1.15 against 1.26 J/m²). The work functions of 41 faces, nearly all of elements, were 0.31 eV off, and 0.11 eV too low on average. Works between other compounds, and the distance, are unchecked. About a fifth of the library was added after this comparison: most of its magnets, ordered alloys and semimetals, every crystal of over 24 atoms, and those with Pr, Nd or a noble gas.", "properties": {"work of separation": {"bar": "missed, with an error in a change of 1.18 J/m², against a bar of 0.45 and 1.44 for predicting no change", "least_change_taken_as_resolved": "1.45 J/m²"}, "contact potential": {"bar": "missed, with an error in a change of 0.41 eV, against a bar of 0.30 and 0.82 for predicting no change", "least_change_taken_as_resolved": "0.45 eV"}}}, "warnings": ["Nothing tests how far the two crystals would react in time, or whether this interface could be grown. Other faces, endings or oxygen contents can give very different values."], "substrate": {"formula": "ThTe", "space_group": "Pm-3m", "lattice_lengths_A": [3.852, 3.852, 3.852], "face": "(110)", "cells_in_the_ending": 1, "outer_planes_before_relaxing": "ThTe, ThTe at 2.7 Å", "on_the_relaxed_bare_face": "each element's outermost atom lies at a depth of 0.0 Å for Te and 0.3 Å for Th", "bare_work_function_eV": 2.64}, "film": {"formula": "WN", "space_group": "P-6m2", "lattice_lengths_A": [2.845, 2.845, 2.888], "face": "(10-10)", "cells_in_the_ending": 1, "outer_planes_before_relaxing": "N, W at 0.8 Å, N at 2.5 Å", "on_the_relaxed_bare_face": "each element's outermost atom lies at a depth of 0.0 Å for N and 0.7 Å for W", "note": "The lattice lengths are the unstrained crystal's, and the bare levels the strained film's.", "bare_work_function_eV": 5.12}, "fit": "8 cells of WN(10-10) on 3 of ThTe(110), with [1-210] along [1-10], in 63.0 Å² and 110 atoms; the film is strained by +0.0% and −4.3% in the plane and +1.8% along its normal", "values": {"work_of_separation_J_per_m2": 2.52, "shortest_distance_across_A": 2.44, "contact_potential_eV": 2.48}, "standard_errors": {}, "definitions": {"work_of_separation_J_per_m2": "The energy to part the interface into two relaxed slabs, with the film still strained.", "shortest_distance_across_A": "The shortest distance between an atom of the substrate and one of the film.", "contact_potential_eV": "The film's work function less the substrate's, on the bare faces that join."}, "search": ["the learned potential PET-MAD, with D3's dispersion, relaxed 32 placings, and has a work of separation of 2.07 J/m² for this one", "ThTe ends, before relaxing and in one cell of its face, in ThTe, ThTe at 2.7 Å", "WN ends, before relaxing and in one cell of its face, in N, W at 0.8 Å, N at 2.5 Å"], "other_endings": [], "bonding": "shortest distance across 2.44 Å (N–Th, the film's atom first); contacts within 1.17 times their covalent radii and 0.7 Å of both atoms' shortest: N–Th 12.7 per nm² at 2.44–2.62 Å, W–Th 4.8 per nm² at 2.80–3.11 Å", "structure": {"cell_A": [[0.0, 5.448, 0.0], [-11.556, 0.0, 0.0], [0.0, 0.0, 38.4]], "symbols": "Th Te Th Te Th Te Th Te Th Te Th Te Th Te Th Te Th Te Th Te Th Te Th Te Th Te Th Te Th Te W N W N W N W N W N W N W N W N W N W N W N W N W N W N W N W N W N W N W N W N W N W N W N W N W N W N W N W N W N W N W N W N W N W N W N W N W N W N W N W N", "substrate_atoms": 30, "positions_from_the_learned_potential_A": [[-7.72, 0.01, 7.36], [-5.79, 2.73, 7.02], [-7.71, 2.73, 9.83], [-5.78, 0.0, 9.89], [-7.7, 0.0, 12.57], [-5.78, 2.72, 12.57], [-7.7, 2.72, 15.21], [-5.79, 5.44, 15.27], [-7.85, 0.0, 18.57], [-5.82, 2.72, 17.78], [-3.87, 0.01, 7.36], [-1.94, 2.73, 7.02], [-3.86, 2.73, 9.83], [-1.93, 0.0, 9.89], [-3.85, 0.0, 12.57], [-1.93, 2.72, 12.57], [-3.85, 2.72, 15.26], [-1.91, 5.44, 15.28], [-3.84, 0.0, 18.87], [-1.88, 2.72, 17.79], [-0.01, 0.01, 7.36], [-9.64, 2.73, 7.02], [-0.01, 2.73, 9.83], [-9.64, 0.0, 9.89], [0.0, 0.0, 12.57], [-9.63, 2.72, 12.57], [-0.01, 2.72, 15.21], [-9.63, 5.45, 15.32], [-11.42, 0.01, 18.56], [-9.63, 2.72, 17.77], [-6.77, 0.0, 31.38], [-5.32, 1.36, 30.63], [-6.76, 1.37, 28.97], [-5.32, 2.73, 28.1], [-6.77, 0.01, 26.46], [-5.33, 1.37, 25.6], [-6.77, 1.38, 23.95], [-5.33, 2.73, 23.13], [-6.74, 5.45, 21.48], [-5.24, 1.33, 20.7], [-3.88, 0.0, 31.38], [-2.43, 1.36, 30.63], [-3.87, 1.37, 28.97], [-2.43, 2.73, 28.1], [-3.88, 0.01, 26.46], [-2.44, 1.37, 25.6], [-3.88, 1.39, 24.01], [-2.42, 2.72, 23.13], [-3.87, 5.45, 21.66], [-2.5, 1.33, 20.7], [-0.99, 0.0, 31.38], [-11.1, 1.36, 30.63], [-0.98, 1.37, 28.97], [-11.1, 2.73, 28.1], [-0.99, 0.01, 26.46], [-11.1, 1.37, 25.6], [-0.98, 1.38, 23.94], [-11.09, 2.72, 23.07], [-1.0, 5.45, 21.47], [-11.14, 1.35, 20.6], [-9.66, 0.0, 31.38], [-8.21, 1.36, 30.63], [-9.65, 1.37, 28.97], [-8.21, 2.73, 28.1], [-9.66, 0.01, 26.46], [-8.21, 1.37, 25.6], [-9.65, 1.37, 23.91], [-8.21, 2.72, 23.07], [-9.65, 5.45, 21.37], [-8.16, 1.35, 20.61], [-6.77, 2.73, 31.38], [-5.32, 4.09, 30.63], [-6.76, 4.09, 28.97], [-5.32, 0.0, 28.1], [-6.77, 2.73, 26.46], [-5.33, 4.09, 25.6], [-6.77, 4.08, 23.95], [-5.33, 0.0, 23.21], [-6.73, 2.72, 21.46], [-5.25, 4.12, 20.7], [-3.88, 2.73, 31.38], [-2.43, 4.09, 30.63], [-3.87, 4.09, 28.97], [-2.43, 0.0, 28.1], [-3.88, 2.73, 26.46], [-2.44, 4.09, 25.6], [-3.88, 4.07, 24.01], [-2.42, 0.0, 23.21], [-3.87, 2.72, 21.5], [-2.5, 4.12, 20.69], [-0.99, 2.73, 31.38], [-11.1, 4.09, 30.63], [-0.98, 4.09, 28.97], [-11.1, 0.0, 28.1], [-0.99, 2.73, 26.46], [-11.1, 4.09, 25.6], [-0.98, 4.07, 23.94], [-11.1, 0.0, 23.09], [-1.01, 2.73, 21.46], [-11.14, 4.1, 20.6], [-9.66, 2.73, 31.38], [-8.21, 4.09, 30.63], [-9.65, 4.09, 28.97], [-8.21, 0.0, 28.1], [-9.66, 2.73, 26.46], [-8.21, 4.09, 25.6], [-9.65, 4.08, 23.91], [-8.2, 0.0, 23.1], [-9.65, 2.73, 21.44], [-8.16, 4.1, 20.6]], "relaxed_positions_A": [[-7.72, 0.01, 7.36], [-5.79, 2.73, 7.02], [-7.71, 2.73, 9.83], [-5.78, 0.0, 9.89], [-7.7, 0.0, 12.57], [-5.78, 2.72, 12.57], [-7.7, 2.72, 15.26], [-5.79, 5.45, 15.21], [-7.83, 0.0, 18.62], [-5.82, 2.72, 17.84], [-3.87, 0.01, 7.36], [-1.94, 2.73, 7.02], [-3.86, 2.73, 9.83], [-1.93, 0.0, 9.89], [-3.85, 0.0, 12.57], [-1.93, 2.72, 12.57], [-3.85, 2.72, 15.29], [-1.92, 5.45, 15.21], [-3.85, 0.0, 18.94], [-1.89, 2.72, 17.84], [-0.01, 0.01, 7.36], [-9.64, 2.73, 7.02], [-0.01, 2.73, 9.83], [-9.64, 0.0, 9.89], [0.0, 0.0, 12.57], [-9.63, 2.72, 12.57], [-0.01, 2.72, 15.26], [-9.63, 5.45, 15.25], [-11.44, 0.0, 18.61], [-9.63, 2.72, 17.83], [-6.76, -0.0, 31.42], [-5.31, 1.36, 30.67], [-6.75, 1.36, 29.01], [-5.31, 2.72, 28.14], [-6.76, 0.0, 26.5], [-5.32, 1.36, 25.64], [-6.77, 1.39, 23.99], [-5.32, 2.72, 23.19], [-6.74, 5.45, 21.52], [-5.23, 1.33, 20.74], [-3.87, -0.0, 31.42], [-2.42, 1.36, 30.67], [-3.86, 1.36, 29.01], [-2.42, 2.72, 28.14], [-3.87, 0.0, 26.5], [-2.43, 1.36, 25.64], [-3.87, 1.38, 24.06], [-2.43, 2.72, 23.19], [-3.87, 5.45, 21.74], [-2.51, 1.33, 20.74], [-0.98, -0.0, 31.42], [-11.09, 1.36, 30.67], [-0.97, 1.36, 29.01], [-11.09, 2.72, 28.14], [-0.98, 0.0, 26.5], [-11.09, 1.36, 25.64], [-0.97, 1.39, 23.98], [-11.08, 2.72, 23.15], [-1.0, 5.45, 21.51], [-11.14, 1.33, 20.63], [-9.65, -0.0, 31.42], [-8.2, 1.36, 30.67], [-9.64, 1.36, 29.01], [-8.2, 2.72, 28.14], [-9.65, 0.0, 26.5], [-8.21, 1.36, 25.64], [-9.65, 1.38, 23.95], [-8.22, 2.72, 23.14], [-9.65, 5.45, 21.38], [-8.16, 1.33, 20.64], [-6.76, 2.72, 31.42], [-5.31, 4.08, 30.67], [-6.75, 4.09, 29.01], [-5.31, -0.0, 28.14], [-6.76, 2.73, 26.5], [-5.32, 4.09, 25.64], [-6.77, 4.06, 23.99], [-5.33, 0.0, 23.29], [-6.72, 2.72, 21.51], [-5.23, 4.12, 20.74], [-3.87, 2.72, 31.42], [-2.42, 4.08, 30.67], [-3.86, 4.09, 29.01], [-2.42, -0.0, 28.14], [-3.87, 2.73, 26.5], [-2.43, 4.09, 25.64], [-3.87, 4.07, 24.06], [-2.42, 0.0, 23.29], [-3.87, 2.72, 21.53], [-2.52, 4.12, 20.74], [-0.98, 2.72, 31.42], [-11.09, 4.08, 30.67], [-0.97, 4.09, 29.01], [-11.09, -0.0, 28.14], [-0.98, 2.73, 26.5], [-11.09, 4.09, 25.64], [-0.97, 4.06, 23.98], [-11.1, 0.0, 23.15], [-1.02, 2.72, 21.51], [-11.14, 4.12, 20.63], [-9.65, 2.72, 31.42], [-8.2, 4.08, 30.67], [-9.64, 4.09, 29.01], [-8.2, -0.0, 28.14], [-9.65, 2.73, 26.5], [-8.21, 4.09, 25.64], [-9.65, 4.07, 23.95], [-8.2, 0.0, 23.16], [-9.65, 2.73, 21.51], [-8.16, 4.12, 20.64]], "largest_force_eV_per_A": 0.072}, "run_times": ["structure search with the learned potential PET-MAD and D3 (110 atoms): 123 s on 16 vCPUs (Intel Xeon).", "r²SCAN+rVV10 relaxation of a slab in our DFT code, 3 runs (30 to 110 atoms): 40 to 284 s each on 16 vCPUs (AMD EPYC, Intel Xeon).", "r²SCAN+rVV10 single point of a slab in our DFT code, 3 runs (30 to 110 atoms): 27 to 294 s each on 16 vCPUs (AMD EPYC)."]}